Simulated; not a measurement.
{"material": "amorphous SiO₂/largely crystalline HfO₂ with an oxide layer of 75% Ti and 25% Tb", "family": "dipole layers between amorphous silica and largely crystalline hafnia", "design": {"dopant": "Tb", "codopant": "Ti", "share": 75}, "added_cations_1e14_per_cm2": {"Tb": 1.81, "Ti": 5.44}, "method": "Learned potentials made this structure. NEP89 quenched the two films, and PET-MAD relaxed them, and then, with every mass set to 25 u, melted the middle of the stack at 5000 K, held it at 3200 K for 4.5 ps, cooled it to 1400 K in 9 ps and then to 100 K, and relaxed it. r²SCAN in our DFT code at 500 eV (PAW, Γ point, dipole correction) then relaxed it for up to 12 steps, towards 0.12 eV/Å. Atoms tagged 0 stayed where the potentials put them, and those tagged 2 moved as one body. The undoped stacks' and crystalline oxides' values were calculated beforehand in our DFT code, with the same PAW files. A threshold shift is the vacuum step of a blank, which is the same stack with a layer of HfO₂, less this stack's. The learned potential is poor for open 4f shells, so it melted Y in place of Tb, and only the DFT relaxation tells the two apart. There Tb is trivalent, with its 4f electrons held in the core, so their levels are left out of the gap.", "check_against_measurements": "This method missed its check: for six elements, differences between mean shifts were 0.32 V off, where 0.25 was allowed and predicting no change gives 0.44. That supports a large change's direction, and not its size. The other quantities are unchecked. No measured shift was compared for Tb. Measured with Ti alone, in other stacks: about +0.25 V for 1 nm of its oxide (Maeng et al., Applied Physics Letters 96, 082905, 2010).", "limits": "There is no silicon channel, gate metal or fixed charge, and the layer was put at the interface by hand. The potentials have no explicit long-range electrostatics. PET-MAD's energies favour large dipoles more than r²SCAN's do, so it probably exaggerates differences between layers. The slab's free faces can set its gap. The melt's height is fixed by an assumed volume for each oxide, which the added thickness mostly repeats.", "note": "This is one small glass. Its step scatters from glass to glass by 0.6 to 1.2 V, depending on the layer, so only the mean of many is a prediction. A state's shares are as our DFT code divides it among the atoms, and another division would give other shares.", "caution": "Some of these results are doubtful; see the notes after them.", "zero_of_the_shifts": "The blank only adds HfO₂ to HfO₂, which should shift nothing, yet its vacuum step lies 0.26 ± 0.05 V from that of the stack with no layer, for an unknown cause. So the zero of these shifts is unsure by about that much, and those from the blank were mostly more negative than the measured ones. This layer's mean shift is negative from the blank and positive from the stack with no layer, so the calculation doesn't show which way it moves a threshold.", "threshold_shift_of_all_cells_V": {"mean": -0.127, "standard_error": 0.06, "cells": 128, "mean_from_the_stack_with_no_layer": 0.138}, "r2SCAN": {"vacuum_step_hafnia_less_silica_eV": -0.691, "slab_gap_eV": 3.272, "highest_filled_state_shares": {"O": 0.93, "Si": 0.0, "Hf": 0.06, "Ti": 0.01, "Tb": 0.0}, "lowest_empty_state_shares": {"O": 0.21, "Si": 0.02, "Hf": 0.0, "Ti": 0.77, "Tb": 0.0}, "threshold_shift_V": -0.931, "largest_force_left_eV_per_angstrom": 0.076, "dopants": {"Tb": {"effective_coordination_number": 4.52, "oxygen_bond_angstrom": 2.248, "share_of_its_oxygens_on_Si": 0.36, "share_of_its_oxygens_on_Hf": 0.55}, "Ti": {"effective_coordination_number": 4.09, "oxygen_bond_angstrom": 1.837, "share_of_its_oxygens_on_Si": 0.45, "share_of_its_oxygens_on_Hf": 0.32}}, "Si_O_Si_bridges": 42, "oxygens_on_one_Si": 12, "O_O_bonds": 0}, "structure_from_the_learned_potentials": {"cell_angstrom": [10.5, 10.5, 29.0], "elements": "O Si O Si O O O Si Si Si Si O O O O O O O Si O O O O O O O O Si Si O O O Si Si Si Si O O O O O Si O Si Si O O Si O O O Si Si Si O O Si O O O O O O O O O O Si Si O O Si O O O O Hf O Hf O Hf O O O O O O O Hf O O O O Hf O Hf Hf Hf Hf Hf O O O O O O O O Hf Hf O O O O O O O O Hf Hf O O Hf O Hf O O Hf O Hf O Hf O O Hf O Hf O Hf Hf O Hf O O Ti O Ti O O O O Ti O O Ti Tb O O O Ti Tb O Ti O O O O", "tags": "11100011011101111000110011011101001011001111000111100000000100000100000112211211111112122112122122112222121111211122211212222222211211212212112211111111111111111111111", "positions_angstrom": [[3.761, 3.897, 14.948], [1.655, 1.442, 12.166], [6.422, 2.65, 9.667], [8.991, 2.382, 6.389], [5.299, 9.043, 7.288], [9.316, 6.219, 5.303], [2.001, 0.097, 12.972], [9.054, 1.103, 11.636], [4.609, 7.704, 7.871], [2.327, 5.558, 11.298], [6.728, 2.838, 13.109], [2.281, 9.53, 10.085], [9.418, 9.768, 7.65], [0.062, 1.672, 11.842], [7.198, 8.502, 11.32], [2.748, 2.882, 20.039], [4.461, 5.028, 9.555], [3.86, 3.095, 8.176], [1.38, 1.75, 6.748], [6.755, 5.609, 5.295], [2.281, 2.677, 13.053], [4.464, 7.872, 9.442], [10.026, 8.776, 5.302], [5.055, 3.831, 6.036], [7.88, 1.95, 12.391], [8.624, 1.166, 10.063], [8.08, 2.36, 7.743], [5.977, 8.731, 12.436], [8.831, 8.656, 11.362], [9.093, 10.06, 12.163], [10.437, 7.407, 7.5], [5.374, 2.154, 13.656], [5.292, 5.45, 5.969], [2.692, 6.386, 6.32], [2.511, 0.567, 9.437], [8.342, 5.941, 8.928], [3.56, 1.04, 15.434], [7.126, 5.434, 9.846], [0.071, 2.704, 6.661], [8.96, 0.892, 5.684], [2.085, 4.619, 9.948], [3.452, 8.447, 10.584], [3.399, 4.948, 12.339], [9.835, 5.801, 11.554], [9.948, 10.167, 6.152], [8.339, 5.241, 7.488], [8.464, 3.611, 5.47], [7.467, 1.587, 9.014], [6.104, 2.635, 16.416], [9.631, 5.654, 9.929], [5.873, 3.884, 12.106], [4.161, 2.634, 6.654], [5.199, 0.071, 7.803], [8.218, 5.172, 5.869], [0.951, 0.298, 6.15], [2.693, 2.35, 5.982], [10.4, 7.28, 5.87], [2.547, 5.174, 7.413], [3.906, 0.121, 8.781], [9.837, 8.841, 10.043], [8.208, 7.57, 8.769], [5.4, 6.366, 7.336], [3.919, 6.022, 5.286], [6.625, 0.3, 8.51], [1.715, 1.569, 8.311], [2.473, 1.518, 10.745], [4.995, 1.237, 6.677], [9.597, 8.398, 8.5], [3.162, 4.442, 8.741], [3.12, 7.67, 7.214], [1.366, 6.71, 5.468], [9.02, 4.201, 13.956], [8.151, 2.833, 19.82], [1.751, 9.735, 23.71], [1.752, 6.237, 23.714], [2.174, 8.212, 18.651], [4.05, 4.349, 19.567], [1.75, 2.734, 23.711], [6.147, 9.804, 18.12], [0.138, 6.356, 20.032], [3.812, 1.134, 19.594], [5.053, 7.823, 17.898], [2.15, 0.764, 18.706], [5.306, 6.281, 20.082], [8.662, 8.603, 14.895], [4.156, 4.487, 21.701], [8.516, 0.948, 15.273], [9.406, 4.493, 21.7], [2.902, 7.986, 23.286], [7.006, 6.653, 16.422], [10.064, 9.747, 19.969], [9.41, 7.985, 21.701], [10.058, 1.563, 17.723], [2.899, 0.985, 23.283], [6.677, 0.988, 21.897], [1.307, 6.459, 18.071], [0.316, 9.735, 22.181], [5.567, 6.237, 22.185], [3.846, 7.8, 19.532], [9.287, 7.904, 19.592], [9.403, 0.992, 21.698], [1.431, 4.487, 21.896], [9.442, 9.739, 23.649], [9.44, 2.739, 23.651], [6.281, 9.54, 16.1], [9.444, 6.237, 23.656], [8.004, 4.525, 17.97], [1.255, 2.698, 16.261], [8.852, 6.991, 15.935], [9.367, 4.508, 19.525], [6.681, 4.488, 21.895], [1.793, 6.047, 16.236], [0.112, 2.659, 20.043], [9.557, 5.484, 14.828], [4.152, 0.986, 21.701], [7.003, 6.236, 23.714], [4.193, 9.738, 23.658], [4.915, 9.709, 19.883], [6.723, 2.871, 18.338], [8.148, 0.987, 23.282], [4.925, 0.996, 17.914], [4.193, 6.234, 23.654], [8.152, 7.986, 23.285], [1.436, 7.986, 21.895], [2.899, 4.484, 23.285], [7.0, 2.739, 23.712], [6.683, 7.985, 21.897], [5.563, 2.738, 22.184], [7.002, 9.735, 23.711], [9.264, 1.104, 19.543], [8.118, 6.178, 19.864], [5.564, 9.736, 22.186], [3.209, 8.751, 15.055], [7.52, 8.396, 18.738], [0.314, 2.737, 22.182], [9.882, 7.314, 17.634], [8.15, 4.487, 23.284], [1.428, 0.986, 21.894], [1.424, 2.598, 18.338], [0.316, 6.238, 22.185], [5.39, 2.676, 19.992], [6.683, 6.243, 18.45], [4.158, 7.992, 21.704], [4.19, 2.736, 23.653], [10.249, 1.55, 15.833], [7.489, 3.752, 14.212], [7.542, 10.031, 14.799], [0.461, 4.515, 18.245], [7.501, 0.736, 18.563], [2.625, 7.129, 11.041], [2.89, 5.91, 19.254], [2.436, 10.301, 14.767], [9.023, 4.665, 12.379], [9.391, 7.287, 12.047], [5.906, 4.25, 10.286], [1.459, 4.369, 14.986], [10.084, 3.066, 14.396], [4.525, 9.013, 11.681], [3.399, 3.238, 17.713], [4.36, 2.415, 16.324], [5.015, 7.716, 15.507], [0.731, 0.124, 15.48], [3.991, 3.41, 13.255], [6.484, 10.04, 13.297], [0.868, 5.524, 12.033], [5.799, 7.564, 13.53], [5.531, 4.591, 18.212]]}, "structure_after_r2SCAN": {"cell_angstrom": [10.5, 10.5, 29.0], "elements": "O Si O Si O O O Si Si Si Si O O O O O O O Si O O O O O O O O Si Si O O O Si Si Si Si O O O O O Si O Si Si O O Si O O O Si Si Si O O Si O O O O O O O O O O Si Si O O Si O O O O Hf O Hf O Hf O O O O O O O Hf O O O O Hf O Hf Hf Hf Hf Hf O O O O O O O O Hf Hf O O O O O O O O Hf Hf O O Hf O Hf O O Hf O Hf O Hf O O Hf O Hf O Hf Hf O Hf O O Ti O Ti O O O O Ti O O Ti Tb O O O Ti Tb O Ti O O O O", "tags": "11100011011101111000110011011101001011001111000111100000000100000100000112211211111112122112122122112222121111211122211212222222211211212212112211111111111111111111111", "positions_angstrom": [[3.506, 3.861, 14.886], [1.506, 1.453, 12.09], [6.375, 2.666, 9.618], [8.991, 2.382, 6.389], [5.299, 9.043, 7.288], [9.316, 6.219, 5.303], [1.754, 0.071, 12.858], [8.94, 1.11, 11.618], [4.609, 7.704, 7.871], [2.231, 5.555, 11.28], [6.55, 2.81, 13.028], [2.202, 9.502, 9.969], [9.418, 9.768, 7.65], [-0.07, 1.724, 11.771], [7.12, 8.518, 11.257], [2.303, 2.939, 19.902], [4.437, 5.071, 9.534], [3.86, 3.095, 8.176], [1.38, 1.75, 6.748], [6.755, 5.609, 5.295], [2.091, 2.701, 12.967], [4.417, 7.837, 9.434], [10.026, 8.776, 5.302], [5.055, 3.831, 6.036], [7.74, 1.955, 12.335], [8.566, 1.16, 10.042], [8.08, 2.36, 7.743], [5.862, 8.758, 12.334], [8.755, 8.67, 11.334], [9.001, 10.07, 12.142], [10.437, 7.407, 7.5], [5.183, 2.123, 13.525], [5.292, 5.45, 5.969], [2.692, 6.386, 6.32], [2.49, 0.549, 9.412], [8.342, 5.941, 8.928], [3.212, 1.023, 15.221], [7.124, 5.449, 9.845], [0.071, 2.704, 6.661], [8.96, 0.892, 5.684], [2.062, 4.595, 9.935], [3.353, 8.429, 10.522], [3.298, 4.98, 12.335], [9.746, 5.803, 11.53], [9.948, 10.167, 6.152], [8.339, 5.241, 7.488], [8.464, 3.611, 5.47], [7.432, 1.604, 8.999], [5.716, 2.588, 16.315], [9.639, 5.655, 9.899], [5.748, 3.893, 12.035], [4.161, 2.634, 6.654], [5.199, 0.071, 7.803], [8.218, 5.172, 5.869], [0.951, 0.298, 6.15], [2.693, 2.35, 5.982], [10.4, 7.28, 5.87], [2.547, 5.174, 7.413], [3.906, 0.121, 8.781], [9.808, 8.848, 10.044], [8.208, 7.57, 8.769], [5.4, 6.366, 7.336], [3.919, 6.022, 5.286], [6.625, 0.3, 8.51], [1.715, 1.569, 8.311], [2.41, 1.486, 10.722], [4.995, 1.237, 6.677], [9.597, 8.398, 8.5], [3.162, 4.442, 8.741], [3.12, 7.67, 7.214], [1.366, 6.71, 5.468], [8.781, 4.221, 13.862], [7.724, 2.886, 19.686], [1.262, 9.775, 23.555], [1.262, 6.278, 23.559], [1.75, 8.252, 18.496], [3.63, 4.39, 19.413], [1.26, 2.775, 23.556], [5.728, 9.836, 17.985], [-0.301, 6.391, 19.879], [3.363, 1.182, 19.441], [4.647, 7.862, 17.754], [1.687, 0.804, 18.593], [4.864, 6.32, 19.929], [8.368, 8.645, 14.81], [3.667, 4.528, 21.546], [8.182, 1.001, 15.171], [8.916, 4.533, 21.545], [2.412, 8.026, 23.131], [6.649, 6.696, 16.297], [9.623, 9.795, 19.823], [8.92, 8.025, 21.546], [9.646, 1.612, 17.577], [2.409, 1.026, 23.128], [6.187, 1.028, 21.742], [0.909, 6.488, 17.908], [-0.174, 9.776, 22.026], [5.077, 6.277, 22.03], [3.413, 7.842, 19.379], [8.868, 7.951, 19.44], [8.913, 1.032, 21.543], [0.942, 4.528, 21.741], [8.953, 9.78, 23.494], [8.951, 2.78, 23.496], [5.91, 9.564, 15.972], [8.954, 6.277, 23.501], [7.61, 4.586, 17.823], [0.938, 2.706, 16.141], [8.489, 7.003, 15.799], [8.952, 4.561, 19.383], [6.191, 4.529, 21.74], [1.507, 6.04, 16.12], [-0.34, 2.701, 19.893], [9.283, 5.506, 14.735], [3.663, 1.027, 21.546], [6.514, 6.277, 23.559], [3.704, 9.778, 23.503], [4.48, 9.747, 19.743], [6.342, 2.974, 18.204], [7.658, 1.028, 23.127], [4.409, 0.918, 17.721], [3.704, 6.275, 23.499], [7.663, 8.026, 23.13], [0.946, 8.027, 21.74], [2.409, 4.525, 23.13], [6.51, 2.779, 23.557], [6.194, 8.026, 21.742], [5.073, 2.778, 22.029], [6.512, 9.776, 23.556], [8.821, 1.145, 19.386], [7.687, 6.232, 19.722], [5.074, 9.776, 22.03], [2.842, 8.704, 14.936], [7.107, 8.448, 18.597], [-0.176, 2.778, 22.026], [9.491, 7.356, 17.481], [7.661, 4.528, 23.129], [0.938, 1.027, 21.739], [1.001, 2.652, 18.221], [-0.174, 6.278, 22.03], [4.953, 2.708, 19.815], [6.262, 6.312, 18.319], [3.668, 8.033, 21.548], [3.7, 2.777, 23.498], [9.929, 1.577, 15.71], [7.255, 3.776, 14.127], [7.231, 10.064, 14.736], [0.041, 4.556, 18.099], [7.05, 0.798, 18.414], [2.504, 7.122, 10.979], [2.467, 5.946, 19.096], [2.075, 10.254, 14.656], [8.865, 4.676, 12.287], [9.298, 7.288, 12.012], [5.879, 4.27, 10.248], [1.216, 4.374, 14.828], [9.823, 3.065, 14.268], [4.404, 9.047, 11.598], [3.028, 3.213, 17.623], [3.975, 2.303, 16.28], [4.697, 7.711, 15.369], [0.38, 0.13, 15.357], [3.811, 3.394, 13.217], [6.322, 10.102, 13.152], [0.771, 5.5, 12.028], [5.655, 7.605, 13.431], [5.123, 4.653, 18.05]]}, "notes_on_the_results": {"known_limit": "Where our DFT code holds a lanthanide's 4f shell in the core, it uses pslibrary's PAW files with an added f projector. That projector was set by agreement with VASP, so a repeat in VASP isn't wholly independent. "}, "run_times": ["melt and quench of 2 cells with the learned potential PET-MAD, 64 runs (167 atoms): 2,082 to 5,155 s each on 4 vCPUs (AMD EPYC, Intel Xeon).", "r²SCAN relaxation in our DFT code, 128 runs (167 atoms): 120 to 1,335 s each on 16 vCPUs (AMD EPYC, Intel Xeon).", "HSE06 single point in our DFT code, 4 runs (167 atoms): 457 to 1,070 s each on 16 vCPUs (AMD EPYC, Intel Xeon)."]}